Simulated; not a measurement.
{"formula": "BaSr6Ca3", "space_group": "P-1", "property": "Bader charges", "method": {"name": "r²SCAN, with Bader's analysis of the density", "program": "our DFT code", "known_error": "In our tests on over 100 crystals, our DFT code's and VASP's mean charges of an element differed by 0.01 e in the median, and by about 0.3 e at most, in perchlorates, where our DFT code's match a calculation with all the electrons."}, "notes": ["Sites are numbered by element in the order of the structure's list, and are given only where an element's atoms differ by 0.05 e or more.", "A Bader charge is not an oxidation state: in a salt it's usually smaller, and in an alloy it also counts how the atoms share the space.", "Our own script averages the atoms' charges, and gives any maximum of the density on a bond between two like atoms of a non-metal or metalloid to those atoms."], "caution": "Some of these results are doubtful; see the notes after them.", "structure": {"cell": {"a": 8.514, "b": 9.342, "c": 14.699, "alpha": 96.58, "beta": 106.7, "gamma": 103.03}, "sites": [["Ba", "1a", 0, 0, 0], ["Ba", "1b", 0, 0, 0.5], ["Sr", "2i", 0.1003, 0.5911, 0.3951], ["Sr", "2i", 0.2007, 0.2034, 0.8009], ["Sr", "2i", 0.2984, 0.8035, 0.1983], ["Sr", "2i", 0.3032, 0.803, 0.7044], ["Sr", "2i", 0.3974, 0.3968, 0.0991], ["Sr", "2i", 0.4042, 0.3996, 0.5979], ["Ca", "1d", 0.5, 0, 0], ["Ca", "1f", 0.5, 0, 0.5], ["Ca", "2i", 0.0999, 0.599, 0.9016], ["Ca", "2i", 0.2007, 0.2005, 0.2987]], "relaxed_in": "r²SCAN", "starting_structure": "a calculated one from the Alexandria database"}, "values": {"mean_charges_e": null}, "ground_state": {"method": "r²SCAN", "program": "our DFT code", "energy_above_hull_meV_per_atom": 28, "magnetic_order": "ferromagnetic", "kind_of_order_is_decided_in_this_method": false}, "notes_on_the_results": {"notes": ["A run for this analysis departs from the ground state's: a moment differs by 0.39 μB. So one of the two isn't converged, or they are in different states. For that reason its figures, which follow, don't count as the crystal's values.", "Bader charges, in e, as each element's mean: Ba +0.50, Sr +0.39 and Ca −0.95.", "Where an element's atoms differ, their charges by site are: Sr1 +0.25, Sr2 +0.22, Sr3 +0.57, Sr4 +0.51, Sr5 +0.53, Sr6 +0.27, Ca1 −1.00, Ca2 −0.88, Ca3 −0.82 and Ca4 −1.08.", "The atoms' regions have mean volumes, in Å³, of: Ba 48.1, Sr 45.9 and Ca 70.6.", "The remaining notes are on the crystal's structure and ground state.", "The magnetic order is undecided, since no order with opposed spins was tried. DFT often gives a metal weak moments that the real one lacks, so this one's may not be real."]}, "run_times": {"this_property": ["Our DFT code, r²SCAN single point with Bader charges, 2 runs (20 atoms, 90 k-points, spin-polarised): 15 to 19 min each on 16 vCPUs (AMD EPYC)."]}}